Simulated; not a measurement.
{"material": "amorphous Al₇₅Si₁₆Y₉ oxynitride with 39% N", "nominal_atomic_percent": {"Al": 32.3, "N": 22.21, "O": 34.73, "Si": 6.89, "Y": 3.88}, "how_its_cells_were_made": "The learned potential PET-MAD-S 1.6 cooled 6 melts of about 101 atoms (starting temperature 3400 to 4100 K) at 75 to 90 K/ps, with its pressure corrected to DFT's, to 45% of their starting temperature, and then to 300 K in a few ps. VASP, in r²SCAN+rVV10 without spin, then relaxed each glass's atoms and volume at 0 K. Springs kept the hot anions from pairing. So fast a quench leaves more disorder than a real glass has, and the composition may really crystallise or unmix.", "cell": "Number 1 of 6. One cell's values scatter about the glass's.", "atoms_in_the_cell": {"Al": 32, "N": 22, "O": 35, "Si": 7, "Y": 4}, "structure": {"method": "A learned potential's quench, last relaxed in r²SCAN+rVV10 by our DFT code.", "cubic_cell_side_angstrom": 10.506, "positions_angstrom": {"Al": [[8.56, 4.71, 2.39], [3.48, 2.45, 4.53], [8.46, 7.94, 2.97], [8.57, 0.51, 2.94], [1.39, 6.9, 5.12], [10.2, 1.38, 7.08], [1.29, 7.51, 9.69], [5.71, 9.15, 2.45], [0.56, 6.6, 1.78], [3.29, 5.42, 3.87], [2.06, 10.26, 8.69], [0.77, 9.33, 2.09], [10.19, 4.54, 0.08], [5.01, 9.59, 7.25], [5.86, 3.74, 3.87], [2.79, 9.69, 5.43], [0.61, 4.18, 3.43], [1.6, 3.83, 6.04], [3.22, 7.84, 1.87], [10.39, 8.63, 7.45], [4.27, 8.42, 9.73], [6.04, 5.21, 5.98], [1.16, 1.77, 1.19], [3.04, 1.98, 7.61], [9.86, 10.21, 9.87], [1.04, 3.08, 8.8], [4.89, 7.31, 4.95], [7.36, 10.4, 0.71], [7.9, 10.15, 8.04], [4.18, 0.89, 10.38], [0.82, 1.3, 4.15], [7.29, 7.96, 9.02]], "N": [[2.5, 9.2, 2.89], [8.94, 8.02, 4.82], [5.4, 4.72, 10.47], [7.5, 9.48, 2.39], [2.28, 3.93, 4.35], [8.91, 2.71, 6.66], [10.28, 10.32, 3.59], [1.29, 1.37, 8.21], [2.62, 0.81, 4.3], [5.07, 5.35, 4.37], [7.35, 3.62, 8.78], [2.32, 3.77, 7.71], [5.42, 5.04, 7.68], [1.07, 8.64, 5.69], [0.62, 9.17, 9.02], [3.32, 9.94, 9.91], [10.14, 4.32, 8.56], [8.44, 8.36, 7.49], [8.69, 5.67, 6.89], [6.84, 3.63, 5.4], [8.1, 9.46, 9.87], [5.59, 8.45, 8.52]], "O": [[3.42, 6.11, 2.22], [4.22, 2.05, 8.98], [9.2, 0.79, 8.54], [5.35, 7.77, 3.35], [5.89, 0.83, 0.3], [7.89, 6.37, 2.5], [1.65, 7.91, 0.99], [9.83, 10.29, 6.31], [3.13, 6.77, 5.1], [3.21, 10.37, 7.17], [4.83, 0.06, 2.74], [0.64, 2.4, 2.76], [8.61, 4.13, 0.68], [4.66, 2.67, 3.33], [4.46, 8.94, 5.65], [0.45, 6.13, 10.49], [2.89, 1.25, 1.45], [6.56, 6.96, 5.82], [0.36, 0.18, 0.85], [0.7, 2.22, 5.67], [6.89, 4.0, 2.49], [9.31, 4.04, 4.04], [0.49, 6.97, 8.0], [8.27, 1.63, 4.22], [10.03, 8.02, 2.13], [0.73, 5.43, 6.08], [0.92, 3.13, 0.07], [10.42, 4.9, 1.96], [6.42, 0.27, 7.25], [1.08, 6.21, 3.53], [4.83, 8.16, 0.99], [7.36, 6.32, 9.54], [8.31, 1.26, 1.34], [4.07, 2.31, 6.19], [3.02, 7.12, 9.37]], "Si": [[8.61, 3.98, 7.74], [6.41, 5.06, 9.12], [8.39, 3.01, 5.06], [10.3, 5.65, 7.44], [3.25, 0.21, 2.79], [10.11, 9.31, 4.98], [8.14, 7.27, 6.2]], "Y": [[5.71, 5.98, 1.86], [3.67, 5.04, 9.0], [6.85, 2.9, 0.52], [6.03, 2.45, 7.28]]}}, "density": {"method": "The volume that VASP's r²SCAN+rVV10 gave after the learned potential's quench.", "known_error": "It was 4% from the measured density (root mean square) in 45 oxide glasses and dense films.", "g_per_cm3": 3.27}, "thermal_conductivity": {"method": "Calculated by the harmonic theory of Allen and Feldman, in r²SCAN+rVV10 without spin, by our plane-wave PAW DFT code. That relaxed the cell's atoms again at its volume, to 0.003 eV/Å, and found its force constants by perturbation theory, at 500 eV and Γ. They were interpolated to 4×4×4 wavevectors, with the long-ranged forces of the Born charges. A mode's diffusivity sums its couplings to the others by the heat flux, and we gave that sum's delta function a Gaussian's standard deviation of 1.5 meV, which is four spacings of the lower half of the modes. The modes have Bose–Einstein statistics, and the structure is frozen at every temperature. Anharmonicity, the long free paths of sound waves, any electrons' heat and a film's interfaces are left out.", "known_error": "It usually reads low, and it failed its check on films. For about 55 bulk oxide glasses at room temperature, it gave a median 0.8 of the measured value, and 0.65 to 1.1 for eight in ten. About a quarter of those were measured as diffusivities, which we multiplied by our own heat capacities. For 19 oxide and nitride films the median was 0.8 too, but that range was 0.5 to 1.6, and it predicted the changes between one laboratory's films no better than assuming none. In–Zn and In–Ga–Zn oxides read 0.45 to 0.75, and no oxide of Hf or Zr could be checked. Other temperatures are nearly unchecked, and the cold values can be much lower still, as Si₃N₄'s was at 100 K.", "at_300_k_w_per_m_k": 1.25, "along_x_y_and_z_at_300_k_w_per_m_k": [1.21, 1.29, 1.24], "by_temperature_w_per_m_k": {"100 K": 0.482, "150 K": 0.761, "200 K": 0.973, "250 K": 1.13, "300 K": 1.25, "400 K": 1.39, "500 K": 1.48, "600 K": 1.53}}, "dielectric_response": {"method": "Perturbation theory in r²SCAN+rVV10 by our DFT code, on a shifted 2×2×2 mesh, with the ions' part from the harmonic modes at Γ. One soft mode can dominate that part in a cell.", "known_error": "These weren't themselves checked against measurements. In 356 oxide cells both constants were a median 2% above those of a method in VASP, whose static constant erred by about 25% against measured oxides. That one was 1.6 to 1.8 times too high for five of nine films with much La or Zr, and only 0.4 to 0.6 of the four highest measured constants, those of Nb₂O₅, SrTa₂O₆, LaLuO₃ and a bismuth borate.", "electronic_dielectric_constant": 3.43, "static_dielectric_constant": 9.61, "mean_born_charges_e": {"Al": 2.71, "N": -2.32, "O": -2.02, "Si": 2.99, "Y": 3.54}}, "run_times": ["r²SCAN+rVV10 relaxation, perturbation theory with a field and Allen–Feldman sums in our DFT code (100 atoms): 382 s on 16 vCPUs (AMD EPYC)."]}